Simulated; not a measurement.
{"material": "TiN(001) on TaB(111) (CrB structure)", "family": "metal films on borides", "design": {"metal": "TiN(001)", "substrate": "TaB(111)"}, "interface": "TiN(001) on TaB(111) (CrB structure)", "metal_structure": "rock salt", "model": "A clean film on a clean face, at 0 K. It is strained to a common cell with at least six of its atoms to a layer, and never to a smaller one or a multiple of that, even where the two lattices match, so it usually meets the face at many different sites. The work of adhesion is the work to part them, or twice the metal's surface energy if that is less. The contact angle follows from it by the Young–Dupré equation.", "method": "r²SCAN+rVV10 with PAW at 450 eV, in the DFT code. The learned potential PET-MAD searched for the face's reconstruction and the film's placing, and DFT relaxed the lowest that it found, with the ceramic's lower half held and the film's outer layers rigid. There is no dipole correction. Each material's crystal and surface energy, and an insulator's band edges, were calculated once beforehand, and aren't among this design's timed runs.", "check_against_measurements": {"summary": "The work of adhesion was compared with published wetting, mostly read at second hand (Samsonov 1973, Passerone 2006 and 2007, and others). Nearly all is of liquid drops, whose works were divided by 0.78, the median ratio of the liquids' measured tensions to the calculated surface energies. On 18 pairs, changes were 1.21 J/m² off, against 1.36 for predicting none. All 18 were calculated to wet fully, though 13 were measured at over 90°, perhaps on oxidised faces. Each value is then twice the metal's surface energy, whatever the substrate. With one disputed pair, Cu on TiB₂, the method is no better than predicting no change. The height is unchecked. Those pairs are all on TiB₂, ZrB₂ and HfB₂, so the other borides are unchecked, as are films of Sb, Bi and compounds.", "properties": {"work of adhesion": {"bar": "missed, with an error in a change of 1.21 J/m² where at most 0.45 was allowed, and 55% of signs right where 80% were needed", "least_change_taken_as_resolved": "1.3 J/m²"}}}, "warnings": ["The film is perfectly ordered, and none of its elements is let gather at a face. Its contact angle is only formal."], "work_of_adhesion_J_per_m2": 2.35, "work_to_part_J_per_m2": 2.35, "work_to_part_before_sides_relax_J_per_m2": 3.69, "work_to_part_by_PET_MAD_J_per_m2": 1.67, "given_back_as_sides_relax_J_per_m2": {"film": 0.98, "ceramic": 0.36}, "contact_angle_degrees": 71, "metal_surface_energy_J_per_m2": 1.78, "ceramic_surface_energy_mean_of_both_faces_J_per_m2": 3.65, "first_layer_above_highest_ceramic_atom_angstrom": 2.17, "first_layer_to_nearest_ceramic_atom": {"N–B": {"least_angstrom": 2.45, "mean_angstrom": 2.94, "film_atoms": 9, "film_atoms_near_the_least": 2, "near_means_within_angstrom": 0.35}, "N–Ta": {"least_angstrom": 2.2, "mean_angstrom": 2.82, "film_atoms": 9, "film_atoms_near_the_least": 4, "near_means_within_angstrom": 0.35}, "Ti–B": {"least_angstrom": 2.23, "mean_angstrom": 2.75, "film_atoms": 9, "film_atoms_near_the_least": 4, "near_means_within_angstrom": 0.35}, "Ti–Ta": {"least_angstrom": 2.69, "mean_angstrom": 2.87, "film_atoms": 9, "film_atoms_near_the_least": 9, "near_means_within_angstrom": 0.35}}, "in_the_top_angstrom_of_a_cell_of_the_bare_face": "2 B and 2 Ta", "area_angstrom2": 81.4, "film_principal_strains": [0.0449, -0.0305], "angle_as_laid_between_film_shortest_in_plane_bond_and_face_shortest_repeat_degrees": 13.0, "k_mesh": [3, 3, 1], "crystals": ["TaB is indexed in Cmcm, with a = 3.272 Å, b = 8.666 Å, c = 3.150 Å, as DFT relaxed it. It started from the Crystallography Open Database's entry 2310099, which PET-MAD relaxed first."], "structure_relaxed_by_PET_MAD": {"cell_angstrom": [[-2.32, 8.785, 0.0], [-9.263, 0.0, 0.0], [0.0, 0.0, 26.911]], "elements": ["B", "B", "B", "B", "Ta", "Ta", "Ta", "Ta", "Ta", "Ta", "Ta", "Ta", "B", "B", "B", "B", "B", "B", "B", "B", "Ta", "Ta", "Ta", "Ta", "Ta", "Ta", "Ta", "Ta", "B", "B", "B", "B", "B", "B", "B", "B", "Ta", "Ta", "Ta", "Ta", "Ta", "Ta", "Ta", "Ta", "B", "B", "B", "B", "B", "B", "B", "B", "Ta", "Ta", "Ta", "Ta", "Ta", "Ta", "Ta", "Ta", "B", "B", "B", "B", "Ti", "Ti", "Ti", "Ti", "Ti", "Ti", "Ti", "Ti", "Ti", "N", "N", "N", "N", "N", "N", "N", "N", "N", "Ti", "Ti", "Ti", "Ti", "Ti", "Ti", "Ti", "Ti", "Ti", "N", "N", "N", "N", "N", "N", "N", "N", "N", "Ti", "Ti", "Ti", "Ti", "Ti", "Ti", "Ti", "Ti", "Ti", "N", "N", "N", "N", "N", "N", "N", "N", "N", "Ti", "Ti", "Ti", "Ti", "Ti", "Ti", "Ti", "Ti", "Ti", "N", "N", "N", "N", "N", "N", "N", "N", "N"], "positions_angstrom": [[-3.413, 3.931, 5.5], [-8.044, 3.931, 5.5], [-6.889, 8.323, 5.5], [-2.257, 8.323, 5.5], [-9.248, 1.878, 5.654], [-4.616, 1.878, 5.654], [-3.461, 6.27, 5.654], [-8.092, 6.27, 5.654], [-2.282, 0.153, 6.122], [-6.914, 0.153, 6.122], [-5.758, 4.546, 6.122], [-10.39, 4.546, 6.122], [-2.376, 2.531, 6.036], [-7.007, 2.531, 6.036], [-5.851, 6.923, 6.036], [-10.483, 6.923, 6.036], [-3.39, 1.636, 7.627], [-8.022, 1.636, 7.627], [-6.866, 6.029, 7.627], [-2.234, 6.029, 7.627], [-3.495, 4.016, 7.821], [-8.126, 4.016, 7.821], [-6.97, 8.408, 7.821], [-2.339, 8.408, 7.821], [-1.14, 2.262, 8.265], [-5.771, 2.262, 8.265], [-4.616, 6.654, 8.265], [-9.247, 6.654, 8.265], [-2.41, 0.248, 8.452], [-7.042, 0.248, 8.452], [-5.886, 4.64, 8.452], [-1.254, 4.64, 8.452], [-2.219, 3.761, 9.787], [-6.87, 3.745, 9.906], [-5.704, 8.133, 9.85], [-10.324, 8.166, 9.853], [-3.492, 1.729, 10.022], [-8.114, 1.746, 10.057], [-6.962, 6.108, 10.066], [-2.336, 6.142, 9.99], [-3.444, 8.786, 10.421], [-8.075, 8.762, 10.469], [-4.66, 4.36, 10.473], [-9.218, 4.393, 10.456], [-1.228, 2.364, 10.614], [-5.897, 2.364, 10.72], [-4.722, 6.746, 10.613], [-9.36, 6.789, 10.665], [-2.213, 1.47, 11.994], [-6.791, 1.465, 12.125], [-5.721, 5.811, 12.223], [-10.317, 5.933, 12.009], [-2.369, 3.872, 12.029], [-6.956, 3.803, 12.549], [-5.757, 8.178, 12.225], [-10.493, 8.287, 12.236], [-9.448, 2.245, 12.765], [-4.464, 2.041, 12.701], [-3.458, 6.437, 12.506], [-8.102, 6.557, 12.765], [-1.212, 0.124, 12.655], [-5.806, 0.111, 12.765], [-4.662, 4.416, 12.798], [-9.377, 4.607, 12.705], [-5.915, 5.818, 14.666], [-6.908, 8.643, 14.954], [-9.667, 7.577, 15.145], [-12.414, 6.725, 15.257], [-7.585, 11.784, 15.111], [-10.37, 10.393, 15.119], [-13.324, 9.513, 14.846], [-8.904, 4.626, 14.945], [-14.069, 12.562, 14.859], [-9.38, 12.548, 14.925], [-7.847, 6.612, 14.96], [-10.681, 5.682, 15.181], [-4.238, 4.782, 15.226], [-8.643, 9.562, 15.219], [-11.41, 8.572, 15.167], [-5.049, 7.664, 15.058], [-12.217, 11.435, 14.942], [-5.882, 10.606, 14.933], [-4.257, 4.717, 17.227], [-5.06, 7.648, 17.182], [-7.831, 6.616, 17.157], [-10.674, 5.617, 17.214], [-5.794, 10.581, 17.124], [-8.612, 9.586, 17.223], [-11.459, 8.624, 17.227], [-9.406, 12.538, 17.16], [-12.245, 11.515, 17.104], [-6.05, 5.694, 17.144], [-6.829, 8.61, 17.144], [-9.639, 7.608, 17.193], [-12.486, 6.664, 17.219], [-7.596, 11.554, 17.18], [-10.433, 10.563, 17.17], [-13.272, 9.588, 17.105], [-8.872, 4.678, 17.134], [-14.025, 12.495, 17.114], [-6.051, 5.676, 19.298], [-6.824, 8.605, 19.298], [-9.654, 7.629, 19.298], [-12.484, 6.652, 19.298], [-7.598, 11.533, 19.298], [-10.428, 10.557, 19.298], [-13.258, 9.581, 19.298], [-8.881, 4.7, 19.298], [-14.031, 12.509, 19.298], [-9.4, 12.509, 19.298], [-7.853, 6.652, 19.298], [-10.683, 5.676, 19.298], [-4.25, 4.7, 19.298], [-8.626, 9.581, 19.298], [-11.456, 8.605, 19.298], [-5.023, 7.629, 19.298], [-12.23, 11.533, 19.298], [-5.796, 10.557, 19.298], [-4.25, 4.7, 21.411], [-5.023, 7.629, 21.411], [-7.853, 6.652, 21.411], [-10.683, 5.676, 21.411], [-5.796, 10.557, 21.411], [-8.626, 9.581, 21.411], [-11.456, 8.605, 21.411], [-9.4, 12.509, 21.411], [-12.23, 11.533, 21.411], [-6.051, 5.676, 21.411], [-6.824, 8.605, 21.411], [-9.654, 7.629, 21.411], [-12.484, 6.652, 21.411], [-7.598, 11.533, 21.411], [-10.428, 10.557, 21.411], [-13.258, 9.581, 21.411], [-8.881, 4.7, 21.411], [-14.031, 12.509, 21.411]]}, "structure_relaxed_by_DFT": {"cell_angstrom": [[-2.32, 8.785, 0.0], [-9.263, 0.0, 0.0], [0.0, 0.0, 26.911]], "elements": ["B", "B", "B", "B", "Ta", "Ta", "Ta", "Ta", "Ta", "Ta", "Ta", "Ta", "B", "B", "B", "B", "B", "B", "B", "B", "Ta", "Ta", "Ta", "Ta", "Ta", "Ta", "Ta", "Ta", "B", "B", "B", "B", "B", "B", "B", "B", "Ta", "Ta", "Ta", "Ta", "Ta", "Ta", "Ta", "Ta", "B", "B", "B", "B", "B", "B", "B", "B", "Ta", "Ta", "Ta", "Ta", "Ta", "Ta", "Ta", "Ta", "B", "B", "B", "B", "Ti", "Ti", "Ti", "Ti", "Ti", "Ti", "Ti", "Ti", "Ti", "N", "N", "N", "N", "N", "N", "N", "N", "N", "Ti", "Ti", "Ti", "Ti", "Ti", "Ti", "Ti", "Ti", "Ti", "N", "N", "N", "N", "N", "N", "N", "N", "N", "Ti", "Ti", "Ti", "Ti", "Ti", "Ti", "Ti", "Ti", "Ti", "N", "N", "N", "N", "N", "N", "N", "N", "N", "Ti", "Ti", "Ti", "Ti", "Ti", "Ti", "Ti", "Ti", "Ti", "N", "N", "N", "N", "N", "N", "N", "N", "N"], "positions_angstrom": [[-3.413, 3.931, 5.5], [-8.044, 3.931, 5.5], [-6.889, 8.323, 5.5], [-2.257, 8.323, 5.5], [-9.248, 1.878, 5.654], [-4.616, 1.878, 5.654], [-3.461, 6.27, 5.654], [-8.092, 6.27, 5.654], [-2.282, 0.153, 6.122], [-6.914, 0.153, 6.122], [-5.758, 4.546, 6.122], [-10.39, 4.546, 6.122], [-2.376, 2.531, 6.036], [-7.007, 2.531, 6.036], [-5.851, 6.923, 6.036], [-10.483, 6.923, 6.036], [-3.39, 1.636, 7.627], [-8.022, 1.636, 7.627], [-6.866, 6.029, 7.627], [-2.234, 6.029, 7.627], [-3.495, 4.016, 7.821], [-8.126, 4.016, 7.821], [-6.97, 8.408, 7.821], [-2.339, 8.408, 7.821], [-1.14, 2.262, 8.265], [-5.771, 2.262, 8.265], [-4.616, 6.654, 8.265], [-9.247, 6.654, 8.265], [-2.41, 0.248, 8.452], [-7.042, 0.248, 8.452], [-5.886, 4.64, 8.452], [-1.254, 4.64, 8.452], [-2.216, 3.761, 9.776], [-6.874, 3.746, 9.901], [-5.714, 8.141, 9.834], [-10.336, 8.167, 9.85], [-3.51, 1.737, 10.011], [-8.126, 1.755, 10.062], [-6.983, 6.12, 10.053], [-2.352, 6.149, 9.992], [-3.456, 8.798, 10.419], [-8.081, 8.778, 10.473], [-4.657, 4.372, 10.469], [-9.232, 4.404, 10.46], [-1.245, 2.381, 10.61], [-5.906, 2.38, 10.719], [-4.733, 6.758, 10.608], [-9.385, 6.805, 10.673], [-2.236, 1.467, 12.023], [-6.818, 1.479, 12.175], [-5.724, 5.822, 12.208], [-10.351, 5.948, 12.053], [-2.376, 3.889, 12.034], [-6.973, 3.819, 12.471], [-5.787, 8.197, 12.18], [-10.499, 8.304, 12.238], [-9.459, 2.272, 12.752], [-4.483, 2.05, 12.7], [-3.478, 6.482, 12.51], [-8.111, 6.56, 12.744], [-1.223, 0.108, 12.658], [-5.804, 0.112, 12.776], [-4.655, 4.423, 12.812], [-9.382, 4.611, 12.714], [-5.921, 5.814, 14.591], [-6.915, 8.591, 14.94], [-9.684, 7.56, 15.072], [-12.419, 6.692, 15.193], [-7.604, 11.788, 15.085], [-10.383, 10.385, 15.064], [-13.333, 9.487, 14.745], [-8.889, 4.636, 14.921], [-14.066, 12.577, 14.745], [-9.391, 12.527, 14.905], [-7.849, 6.6, 14.928], [-10.684, 5.657, 15.147], [-4.248, 4.758, 15.201], [-8.673, 9.528, 15.182], [-11.424, 8.564, 15.127], [-5.05, 7.646, 15.036], [-12.22, 11.425, 14.917], [-5.893, 10.596, 14.907], [-4.265, 4.698, 17.182], [-5.063, 7.656, 17.128], [-7.836, 6.606, 17.085], [-10.671, 5.581, 17.162], [-5.795, 10.578, 17.05], [-8.593, 9.578, 17.152], [-11.454, 8.61, 17.186], [-9.408, 12.539, 17.124], [-12.268, 11.472, 17.035], [-6.056, 5.682, 17.115], [-6.834, 8.597, 17.103], [-9.652, 7.587, 17.132], [-12.486, 6.649, 17.172], [-7.603, 11.534, 17.142], [-10.437, 10.541, 17.11], [-13.279, 9.566, 17.072], [-8.884, 4.661, 17.096], [-14.033, 12.482, 17.079], [-6.056, 5.662, 19.248], [-6.829, 8.59, 19.248], [-9.659, 7.614, 19.248], [-12.489, 6.638, 19.248], [-7.602, 11.518, 19.248], [-10.432, 10.542, 19.248], [-13.262, 9.566, 19.248], [-8.886, 4.686, 19.248], [-14.036, 12.495, 19.248], [-9.404, 12.495, 19.248], [-7.857, 6.638, 19.248], [-10.688, 5.662, 19.248], [-4.254, 4.686, 19.248], [-8.631, 9.566, 19.248], [-11.461, 8.59, 19.248], [-5.027, 7.614, 19.248], [-12.234, 11.518, 19.248], [-5.801, 10.542, 19.248], [-4.254, 4.686, 21.361], [-5.027, 7.614, 21.361], [-7.858, 6.638, 21.361], [-10.688, 5.662, 21.361], [-5.801, 10.542, 21.361], [-8.631, 9.566, 21.361], [-11.461, 8.59, 21.361], [-9.404, 12.495, 21.361], [-12.234, 11.518, 21.361], [-6.056, 5.662, 21.361], [-6.829, 8.59, 21.361], [-9.659, 7.614, 21.361], [-12.489, 6.638, 21.361], [-7.602, 11.518, 21.361], [-10.432, 10.542, 21.361], [-13.262, 9.566, 21.361], [-8.886, 4.686, 21.361], [-14.036, 12.495, 21.361]]}, "run_times": ["search of a film's placings with PET-MAD (136 atoms): 162 s on 16 vCPUs (AMD EPYC).", "r²SCAN+rVV10 relaxation of a slab, 5 runs (64 to 136 atoms): 47 to 681 s each on 16 vCPUs (AMD EPYC, Intel Xeon)."]}